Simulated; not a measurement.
{"step": "Al(CH3)2Cl* → Al(CH3)2* + Cl*", "covered_by": "N(CH3)2*, 6 in the cell, or 4.4 a nm²", "face": "γ-TiAl(110)", "about": "Part of a network of reactions for the thermal atomic layer deposition of TiAl on itself. The slab was cut from the crystal at rev-vdW-DF2's lattice (a = 2.808, c = 4.064 Å), and is 8.4 Å thick, with its lowest 57% of atoms held and Al outermost. Its indices are those of the usual four-atom cell, whose a is √2 times that one. In rev-vdW-DF2 it had the lowest surface energy, by only 1 to 3%, of 8 endings of 5 low-index faces that aren't polar, each in its smallest cell, at chemical potentials midway between those of the film's equilibria with its two neighbouring solids. In rev-vdW-DF2's tests of this slab with Cl, CO and an adatom, a finer k-mesh than the energies' moved an energy of adsorption by up to 0.02 eV (1.3%), a wider cell (where the site was the same) by 0.02 eV (1.4%), and more held layers by 0.09 eV (6.0%), where the percentages are of those energies' mean size. The film is taken to be this form of the crystal, though it may grow in another, or be amorphous. The clean slab has no moment in rev-vdW-DF2, but r²SCAN+rVV10 has a magnetic state that is 5 meV an atom lower, which isn't used.", "method": "Plane-wave PAW DFT in our DFT code. rev-vdW-DF2 made the structures and vibrations, from starts that learned potentials proposed, and r²SCAN+rVV10, optB88-vdW and RPBE are single points on those structures. optB88-vdW is close kin to rev-vdW-DF2, so their agreement shows little. RPBE has no dispersion, so it binds large fragments too weakly, to the slab and to each other. A star marks what is adsorbed. Energies are electronic, with no zero-point energy unless they say so. PET-MAD ran with D3 dispersion. The slab is Al48Ti36, with its lowest 48 atoms held, in a cell of 1.37 nm² by 27.5 Å, with a dipole correction. Its k-mesh is 2×2 shifted for structures and 3×3 for energies, which are extrapolated from a Gaussian smearing of 0.2 eV. Each energy had a search for lower electronic states. rev-vdW-DF2's also tested for a magnet, and the other methods have spin only where it found one. In a bond or a structure the slab's atoms are marked (s) and the layer's (l), and z is from the slab's highest atom under the layer alone. Atoms count as bonded within 1.22 times the sum of their covalent radii plus 0.1 Å, and hollows of different stacking aren't told apart. Wavenumbers are with the slab held still, so by the reduced mass the stretch of a bond to one of its atoms is too low, by up to about half where that atom is much the lighter. The layer is held still too, so the stretch of a heavy atom's bond to one of its light atoms can be several times too low. The layer's copies are spectators, and whatever the equation names is added to them. Every structure has that same count, which stay whole on the slab but are arranged anew, and its energy is taken against the layer alone, as its own search arranged it, which needn't be the lowest way. What is added can squeeze the spectators into the rest of a small cell, which can cost more than on a wide face at this coverage. Only a metal atom that is added, bare or in a complex, may bond to spectators, and not if one of its ligands is their like. Any other bond to one counts as another species, and so as another step. Whether such a layer would form, or last at a process's temperature, isn't tested here. Each reactant and product is at its lowest found, in a cell of its own with the whole layer. But Al(CH3)2Cl* was sought by landing the free molecule, so a lower form may lie behind a barrier. A path may pass through such a form, and the values still count from the given one.", "the_layer_alone_in_rev-vdW-DF2": {"copies_by_their_bonds": {"N to 2 Al": 4, "N to 1 Al": 2}}, "search": "The learned potential PET-MAD began 18 scans and 40 guesses with the bonds half made, tried tops in 112 further arrangements of the spectators, and refined the lowest. DFT tried 2 of its lowest paths, and a lower one may exist. Moves between sites, of the spectators too, are taken to be faster than the step.", "known_errors": ["Against 15 barriers of small molecules on Ru, Rh, Ir and NiAl, derived from measurements (three are those of functionals that match molecular beams, one of them RPBE), the mean absolute error was 0.41 eV (46% of the mean size) in rev-vdW-DF2, 0.50 (55%) in r²SCAN+rVV10, 0.35 (39%) in optB88-vdW and 0.16 (18%) in RPBE. On average rev-vdW-DF2 put the 7 from the gas 0.56 eV (77%) too low, the 5 splittings on the surface 0.29 eV (31%) too low and the 3 recombinations 0.28 eV (22%) too high. In rev-vdW-DF2, 29 differences between them of over 0.2 eV (0.87 on average) were 58% off, and 86% had the right sign. So rev-vdW-DF2 missed our pass mark (0.2 eV and 25%, with differences under 50% off and 85% right in sign). RPBE met it. Trends between faces are barely tested. No measured case had a halogen, a precursor or a large ligand, or was on Mo or a silicide.", "In all 26 whole reactions that were checked against tabulated enthalpies (of metal halides, carbonyls and RuO₄), all four methods put the way from the gaseous precursor to the film too far uphill, by a mean 1.6 to 1.9 eV a molecule (47% to 57% of the mean size). Their spread doesn't show this error, and how it's shared among the steps is unknown.", "That check is of clean faces. Among spectators only two values were checked, water's binding among O on Ru and CO's barrier to burning among O on Rh (with 0.44 of a layer, against the measured 0.5), and the mean absolute error was 0.18 eV (20% of the mean size) in rev-vdW-DF2, 0.33 (37%) in r²SCAN+rVV10, 0.18 (21%) in optB88-vdW and 0.27 (30%) in RPBE. These are too few for a pass.", "A lower arrangement may exist. A fragment that is no step's reactant has seldom had such a start.", "Of 161 random states and tops on covered faces, a search twice as long from another seed found one lower by over 0.1 eV for 29 (18%), by 1.12 eV at most, and only a higher one for 25. It found one for 1 of the 2 that had none.", "In 14 random cases with no spin in the narrower cells, VASP's r²SCAN+rVV10 gave the saddles' heights over their two ends within 0.008 eV of this program's on average (1.0% of their mean size), and 0.04 eV at worst."], "outcome": "The top is a saddle that was converged on DFT's forces, with a negative curvature along its mode. DFT relaxations from its two sides gave the structures before and after it. Those could stop at 0.05 eV/Å, so either may be a shelf and no true minimum.", "top_above_the_reactants_eV": {"covered": {"rev-vdW-DF2": 0.85, "r²SCAN+rVV10": 0.76, "optB88-vdW": 0.82, "RPBE": 1.9, "range": "1.14 eV, 105% of their mean size (0.09 eV without RPBE)"}, "clean": {"rev-vdW-DF2": 0.2, "r²SCAN+rVV10": 0.25, "optB88-vdW": 0.21, "RPBE": 0.21}}, "top_above_the_free_molecule_eV": {"covered": {"rev-vdW-DF2": 0.35, "r²SCAN+rVV10": 0.2, "optB88-vdW": 0.17, "RPBE": 2.04, "range": "1.87 eV, 271% of their mean size (0.18 eV without RPBE)", "signs": "agree"}, "clean": {"rev-vdW-DF2": -1.11, "r²SCAN+rVV10": -1.24, "optB88-vdW": -1.08, "RPBE": -0.29}}, "rise_of_the_top_from_the_clean_face_eV": {"rev-vdW-DF2": 1.46, "r²SCAN+rVV10": 1.43, "optB88-vdW": 1.25, "RPBE": 2.33, "range": "1.08 eV, 67% of their mean size (0.21 eV without RPBE)", "signs": "agree"}, "rates": {"about": "By transition-state theory, at kT/h over the highest in free energy of the top and the two sides, with no tunnelling, diffusion or count of equivalent paths. Where two fragments meet, a constant is per site, and is to be multiplied by both coverages. The adsorbate's atoms vibrate harmonically on a rigid slab, with imaginary modes and those under 50 cm⁻¹ raised to that, which understates the entropy of what is loosely bound. They leave out the layer's own vibrations and the entropy of its arrangements. The products apart have no energy here, so no rise to them is counted.", "°C": [200, 300, 400], "forward": {"rev-vdW-DF2_zero_point_change_to_the_top_eV": 0.05, "rev-vdW-DF2_prefactor_over_the_top_at_300_°C_per_s": "8.5e+09", "log10_rate_constant_per_s": {"rev-vdW-DF2": [0.5, 2.1, 3.2], "r²SCAN+rVV10": [1.4, 2.8, 3.8], "optB88-vdW": [0.8, 2.3, 3.4], "RPBE": [-10.7, -7.2, -4.7], "range": [12.1, 10.0, 8.5], "range_without_RPBE": [0.9, 0.7, 0.6]}}, "from_the_gas": {"about": "Of an ideal gas that is trapped at every collision, and then either leaves or takes this step, on 15 sites a nm². It assumes a free way to where the path begins, which may be a ready hole in the layer, so the real chance may be orders of magnitude lower.", "collisions_per_site_and_s_at_10_Pa": [8400.0, 7600.0, 7000.0], "log10_chance_per_collision_if_the_way_in_is_free": {"rev-vdW-DF2": [-11.7, -10.8, -10.2], "r²SCAN+rVV10": [-10.0, -9.5, -9.0], "optB88-vdW": [-9.7, -9.2, -8.8], "RPBE": [-29.7, -25.7, -22.8], "range": [20.0, 16.5, 14.0], "range_without_RPBE": [2.0, 1.6, 1.4]}}}, "in_rev-vdW-DF2": {"apart": {"Al(CH3)2Cl*": "it lies clear of the slab", "Al(CH3)2*": "Al to 2 Al and 1 Ti; Al to a spectator's N"}, "along_the_path": {"before": {"eV_against_the_top_on_the_structures_mesh": -0.69, "parting_Al1–Cl10_Å": 2.27, "bonded": "Cl to 1 Al; Al to a spectator's N"}, "top": {"eV_against_the_top_on_the_structures_mesh": 0.0, "parting_Al1–Cl10_Å": 2.76, "bonded": "Al to 1 Al; Cl to 2 Al; Al to a spectator's N"}, "after": {"eV_against_the_top_on_the_structures_mesh": -0.85, "parting_Al1–Cl10_Å": 4.25, "bonded": "Al to 4 Al and 1 Ti; C to 1 Al; Cl to 1 Al and 2 Ti; Al to a spectator's N"}}, "at_the_top": {"bonds_to_the_slab_Å": {"Al1–Al(s)": [3.07], "Cl10–Al(s)": [2.4, 2.42]}, "own_bonds_Å": {"Al1–C2": 1.98, "Al1–C6": 1.97, "Al1–Cl10": 2.76}, "bader_charge_e": -0.24, "bader_charges_e": {"Al1": 2.14, "C2": -0.69, "C6": -0.69, "Cl10": -0.91}, "work_function_eV": {"the_layer_alone": 3.45, "with_it": 3.75}, "wavenumbers_cm-1": "21 93 118 143 152 178 191 206 237 263 299 307 564 584 656 675 692 714 1173 1178 1401 1405 1416 1419 2926 2929 2995 3002 3023 3057", "to_the_nearest_spectators_Å": ["Al1–N(l) 1.98", "H4–H(l) 2.22", "H4–H(l) 2.26"], "structure_Å": "Al1 0.00 0.00 2.19; C2 0.94 -1.60 2.88; H3 2.02 -1.43 2.97; H4 0.79 -2.50 2.27; H5 0.57 -1.84 3.90; C6 0.15 1.63 3.29; H7 -0.70 1.79 3.97; H8 0.30 2.55 2.71; H9 1.05 1.48 3.91; Cl10 2.56 0.75 1.48; Al(s) -2.05 -0.68 0.00; Al(s) 2.10 -0.70 -0.41; Al(s) 2.12 2.16 -0.41; N(l) -1.92 -0.47 2.02; H(l) 2.48 -3.90 2.00; H(l) -0.73 -4.10 2.76"}}, "notes": ["Al(CH3)2Cl* is bound differently on the clean face (Al to 4 Al and 1 Ti; C to 1 Al; Cl to 1 Al), so the two faces' values are of unlike states.", "The two faces' tops are bound in unlike ways, so their difference includes a change of path.", "Where a top lies below the reactants or the products, the barrier is only the rise to the higher of those.", "In RPBE the reactant lies above the free molecule at this structure, so barriers and rates from that state mean little there."], "doubts": ["Some of these results are doubtful; see the notes after them."], "notes_on_the_results": {"doubts": ["In rev-vdW-DF2 5 of 7 starts of Al(CH3)2* on the clean face didn't stay as they were. The lowest of those became Al(CH3)* + CH3*, 0.29 eV below the given state, which may be short-lived.", "On a rigid slab the saddle has no imaginary mode, so its lowest one is left out of the rates."]}, "run_times": ["a search for a fragment's layers with the learned potential PET-MAD (192 atoms): 5,707 s on 16 vCPUs (AMD EPYC).", "anneals by molecular dynamics, and relaxations with a learned potential, and not DFT (138 atoms): 104 s on one shared H100.", "relaxations with a learned potential, and not DFT (138 atoms): 2 s on one shared H100.", "rev-vdW-DF2 relaxation of a slab in our DFT code, 5 runs (138 atoms): 102 to 212 s each on 16 vCPUs (AMD EPYC).", "rev-vdW-DF2 single point on a slab in our DFT code, with a search for lower electronic states, 3 runs (138 to 148 atoms): 43 to 1,459 s each on 16 vCPUs (AMD EPYC, Intel Xeon).", "a search for a fragment's poses with the learned potential PET-MAD (94 atoms): 450 s on 16 vCPUs (AMD EPYC).", "a search for a step's saddles with the learned potential PET-MAD, 2 runs (94 to 148 atoms): 926 to 3,396 s each on 16 vCPUs (AMD EPYC).", "a search for a fragment's poses among spectators with the learned potential PET-MAD (148 atoms): 1,402 s on 16 vCPUs (AMD EPYC).", "rev-vdW-DF2 search for a saddle and its ends in our DFT code, with the learned potential PET-MAD choosing the steps (148 atoms): 812 s on 16 vCPUs (AMD EPYC).", "r²SCAN+rVV10 single point on a slab in our DFT code, with a search for lower electronic states, 2 runs (138 to 148 atoms): 307 to 406 s each on 16 vCPUs (AMD EPYC, Intel Xeon).", "optB88-vdW single point on a slab in our DFT code, with a search for lower electronic states, 2 runs (138 to 148 atoms): 65 to 78 s each on 16 vCPUs (AMD EPYC).", "RPBE single point on a slab in our DFT code, with a search for lower electronic states, 2 runs (138 to 148 atoms): 58 to 61 s each on 16 vCPUs (AMD EPYC).", "rev-vdW-DF2 force constants of an adsorbate by finite differences in our DFT code, 2 runs (148 atoms): 547 to 930 s each on 16 vCPUs (AMD EPYC, Intel Xeon)."]}